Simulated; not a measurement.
{"formula": "Rb4AuO", "space_group": "Cmcm", "property": "orbital make-up of the electronic states", "method": {"name": "r²SCAN+rVV10, with Löwdin's projections of the states", "program": "our DFT code", "known_error": "In our tests on 61 crystals, our DFT code and VASP agreed within 0.05 eV on a centre and 1 point on a share nine times in ten, but another choice of orbitals often changes a share by 10 to 60% of itself, and typically moves a centre by 0.1 eV, or by 0.3 for an early metal's d and 0.7 for a metal's p."}, "notes": ["Our DFT code projects the states on free atoms' orbitals, made orthogonal by Löwdin's method, and our own script averages over energy, so counts and shares are approximate.", "A shell's centre is the mean energy of the middle 80% of its filled states, over all its element's atoms, and its marks are the means around their 10% and 90% points. Its count includes its share of the bonds, so a formally empty shell has one too.", "What a shell has below the lowest energy that is counted, as in the 2s bands of N, O and F, is left out, so its count can be short.", "Energies are from the Fermi level, and states are counted down to −12 eV, or −17 for Rb 4p. A shell may have gaps between its marks, so its centre is a mean and needn't be a level. Weight in a distant band can pull a mark far out, and the centre too.", "Densities of states are of both spins, and are converged to about 5%, except beside narrow peaks and in dips. Those at the Fermi level are averaged over about 0.1 eV, so beside a steep edge they take in its tail.", "The empty d shell of Rb isn't projected on, though those of Ca, Sr and Ba are. So the other atoms' figures take in part of that weight, and can read up to about a fifth higher than they would beside one of those three.", "These states are calculated without spin–orbit coupling, which would split Au 5d and Rb 4p."], "caution": "Some of these results are doubtful; see the notes after them.", "values": {"filled_shells": {"Rb 4p": {"electrons_per_atom": 6.0, "centre_eV": -12.63, "lower_mark_eV": -13.0, "upper_mark_eV": -12.0}, "Au 5d": {"electrons_per_atom": 9.9, "centre_eV": -4.19, "lower_mark_eV": -4.2, "upper_mark_eV": -4.1}, "O 2p": {"electrons_per_atom": 5.4, "centre_eV": -1.52, "lower_mark_eV": -1.8, "upper_mark_eV": -1.2}}, "states_at_the_fermi_level_per_eV_per_atom": 0.2, "mean_states_per_eV_per_atom_in_ranges_from_the_fermi_level": {"−1.5 to 0 eV": 0.45, "−0.3 to 0 eV": 0.23, "0 to 0.3 eV": 0.28, "0 to 1.5 eV": 0.56}, "shares_at_the_fermi_level_percent": {"O 2p": 5, "the rest": 95}, "states_at_the_fermi_level_per_eV_per_atom_of_its_element": {"Au 5d": 0.002, "O 2p": 0.057}}, "structure": {"cell": {"a": 5.386, "b": 23.783, "c": 7.639}, "sites": [["Rb", "4a", 0, 0, 0], ["Rb", "4c", 0, 0.4269, 0.25], ["Rb", "8f", 0, 0.1603, 0.0053], ["Au", "4c", 0, 0.5773, 0.25], ["O", "4c", 0, 0.9118, 0.25]], "relaxed_in": "r²SCAN+rVV10", "starting_structure": "a calculated one from the Alexandria database"}, "ground_state": {"method": "r²SCAN+rVV10", "program": "our DFT code", "energy_above_hull_meV_per_atom": 18, "magnetic_order": "none"}, "notes_on_the_results": {"notes": ["Within 1.5 eV of the Fermi level the density of states, per eV and atom and averaged over about 0.1 eV, is highest (1.77) at −1.35 eV. It stays above half of that from −1.48 to −1.23 eV. Within 1.5 eV of the Fermi level it is lowest (0.017) at −0.85 eV.", "The rest of the states lies in shells that aren't named, such as most elements' outer s, or in no orbital, as between the atoms. At the Fermi level it is so large that the named shells are a poor description. Most metals' empty p shells aren't projected on, so their neighbours' counts and shares take in part of that weight.", "The remaining notes are on the crystal's structure and ground state.", "The crystal's relaxation began in space group Cmc2_1 with 12 atoms in the primitive cell, and ended within 0.03 Å of the higher symmetry of space group Cmcm."]}, "run_times": {"this_property": ["Our DFT code, r²SCAN+rVV10 single point with density of states (12 atoms, 245 k-points, 1,521-point k-mesh for the density of states): 86 s on 16 vCPUs (AMD EPYC)."]}}